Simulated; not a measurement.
{"formula": "GdScSi", "space_group": "I4/mmm", "property": "Bader charges", "method": {"name": "r²SCAN, with Bader's analysis of the density", "program": "our DFT code", "known_error": "In our tests on over 100 crystals, our DFT code's and VASP's mean charges of an element differed by 0.01 e in the median, and by about 0.3 e at most, in perchlorates, where our DFT code's match a calculation with all the electrons."}, "notes": ["A Bader charge is not an oxidation state: in a salt it's usually smaller, and in an alloy it also counts how the atoms share the space.", "Our own script averages the atoms' charges, and gives any maximum of the density on a bond between two like atoms of a non-metal or metalloid to those atoms.", "Electrons between the atoms, as in an electride, count as an atom's unless the density has a maximum there.", "The remaining notes are on the crystal's structure and ground state.", "r²SCAN can choose the wrong magnetic order in a metal."], "caution": "Some of these results are doubtful; see the notes after them.", "structure": {"cell": {"a": 4.225, "c": 15.597}, "sites": [["Gd", "4e", 0, 0, 0.1784], ["Sc", "4c", 0, 0.5, 0], ["Si", "4e", 0, 0, 0.3759]], "relaxed_in": "r²SCAN", "starting_structure": "a calculated one from the Materials Project"}, "values": {"mean_charges_e": {"Gd": 1.31, "Sc": null, "Si": -2.3}, "mean_basin_volumes_Å3": {"Gd": 21.1, "Sc": 14.4, "Si": 33.3}, "electrons_outside_the_atoms_per_formula_unit": null}, "ground_state": {"method": "r²SCAN", "program": "our DFT code", "energy_above_hull_meV_per_atom": 0, "magnetic_order": "ferromagnetic"}, "notes_on_the_results": {"notes": ["The density has maxima away from the nuclei, whose 0.11 electrons per formula unit belong to no atom.", "Some are so faint that a small change of the density could remove them. Sc has +1.10 e with them and about +1.00 without, so its charge is not settled."]}, "run_times": {"this_property": ["Our DFT code, r²SCAN single point with Bader charges (6 atoms, 800 k-points, spin-polarised): 49 s on 4 vCPUs (AMD EPYC)."]}}